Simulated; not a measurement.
{"step": "CH2CH* + O* → C2H2* + OH*", "face": "Mo(110)", "about": "Part of a network of reactions for the thermal atomic layer deposition of Mo on itself. The slab was cut from the crystal at rev-vdW-DF2's lattice (a = 3.149 Å), and is 6.7 Å thick, with its lowest 50% of atoms held. In rev-vdW-DF2's tests of this slab with Cl, CO and an adatom, a finer k-mesh than the energies' moved an energy of adsorption by up to 0.03 eV (1.5%), a wider cell (where the site was the same) by 0.02 eV (0.8%), and more held layers by 0.02 eV (0.9%), where the percentages are of those energies' mean size. ", "method": "Plane-wave PAW DFT in our DFT code. rev-vdW-DF2 made the structures and vibrations, from starts that learned potentials proposed, and r²SCAN+rVV10, optB88-vdW and RPBE are single points on those structures. optB88-vdW is close kin to rev-vdW-DF2, so their agreement shows little, and RPBE has no dispersion, so it binds large fragments too weakly. A star marks what is adsorbed. Each fragment is alone in its cell on a clean face, where a film that grows is crowded and rough. Energies are electronic, with no zero-point energy unless they say so. The slab is Mo64, with its lowest 32 atoms held, in a cell of 1.12 nm² by 22.5 Å, with a dipole correction. Its k-mesh is 2×2 shifted for structures and 3×3 for energies, which are extrapolated from a Gaussian smearing of 0.2 eV. Each energy had a search for lower electronic states. rev-vdW-DF2's also tested for a magnet, and the other methods have spin only where it found one. Wavenumbers are with the slab held still, so by the reduced mass the stretch of a bond to one of its atoms is too low, by up to about half where that atom is much the lighter. Reactants and products are each at their lowest found, and apart, from runs that aren't among those timed here. Atoms count as bonded within 1.22 times the sum of their covalent radii plus 0.1 Å, and hollows of different stacking aren't told apart.", "search": "The learned potential PET-MAD began 18 scans and 40 guesses with the bonds half made, and refined the lowest, which it also tried at 24 other places. Another learned potential climbed from 32 copies of the lowest tops. DFT tried 2 of the lowest paths, and a lower one may exist. Moves between sites and conformers are taken to be faster than the step. One calculator jumped between all these structures, which is the likely cause of any warning on its trajectory's energy.", "known_errors": ["Against 15 barriers of small molecules on Ru, Rh, Ir and NiAl, derived from measurements (three are those of functionals that match molecular beams, one of them RPBE), the mean absolute error was 0.41 eV (46% of the mean size) in rev-vdW-DF2, 0.50 (55%) in r²SCAN+rVV10, 0.35 (39%) in optB88-vdW and 0.16 (18%) in RPBE. On average rev-vdW-DF2 put the 7 from the gas 0.56 eV (77%) too low, the 5 splittings on the surface 0.29 eV (31%) too low and the 3 recombinations 0.28 eV (22%) too high. In rev-vdW-DF2, 29 differences between them of over 0.2 eV (0.87 on average) were 58% off, and 86% had the right sign. So rev-vdW-DF2 missed our pass mark (0.2 eV and 25%, with differences under 50% off and 85% right in sign). RPBE met it. Trends between faces are barely tested. No measured case had a halogen, a precursor or a large ligand, or was on Mo or a silicide.", "A random 162 steps were searched again on PET-MAD alone, about three times as hard and from another seed. In rev-vdW-DF2 its top was over 0.1 eV lower (about 14% of a typical barrier) in 24, and that much higher in 11. Only 10 of the lower ones were converged saddles that lead to the products, and those were at most 0.5 eV lower.", "As a test of the program alone, VASP made r²SCAN+rVV10 single points on the same structures for 1099 steps of smaller fragments without spin. Its barriers differed from our DFT code's by a mean 0.004 eV (0.6% of their mean size), and by at most 0.03."], "outcome": "The top is a saddle that was converged on DFT's forces, with a negative curvature along its mode. DFT relaxations from its two sides gave the structures before and after it. Those could stop at 0.05 eV/Å, so either may be a shelf and no true minimum.", "top_above_the_reactants_eV": {"rev-vdW-DF2": 1.31, "r²SCAN+rVV10": 1.39, "optB88-vdW": 1.39, "RPBE": 1.34, "range": "0.08 eV, 6% of their mean size (0.08 eV without RPBE)"}, "reaction_energy_eV": {"rev-vdW-DF2": -0.01, "r²SCAN+rVV10": -0.07, "optB88-vdW": 0.01, "RPBE": 0.0, "range": "0.08 eV, of values near zero (0.08 eV without RPBE)", "signs": "too near zero to tell"}, "rates": {"about": "By transition-state theory, at kT/h over the highest in free energy of the top and the two sides, with no tunnelling, diffusion or count of equivalent paths. Where two fragments meet, a constant is per site, and is to be multiplied by both coverages. The adsorbate's atoms vibrate harmonically on a rigid slab, with imaginary modes and those under 50 cm⁻¹ raised to that, which understates the entropy of what is loosely bound.", "°C": [200, 300, 400], "forward": {"rev-vdW-DF2_zero_point_change_to_the_top_eV": -0.12, "rev-vdW-DF2_prefactor_over_the_top_at_300_°C_per_s": "8.7e+12", "log10_rate_constant_per_s": {"rev-vdW-DF2": [0.2, 2.5, 4.1], "r²SCAN+rVV10": [-0.6, 1.8, 3.5], "optB88-vdW": [-0.6, 1.8, 3.5], "RPBE": [-0.1, 2.2, 3.9], "range": [0.8, 0.7, 0.6], "range_without_RPBE": [0.8, 0.7, 0.6]}}, "backward": {"rev-vdW-DF2_zero_point_change_to_the_top_eV": -0.16, "rev-vdW-DF2_prefactor_over_the_top_at_300_°C_per_s": "9.2e+12", "log10_rate_constant_per_s": {"rev-vdW-DF2": [0.6, 2.8, 4.3], "r²SCAN+rVV10": [-0.9, 1.6, 3.3], "optB88-vdW": [0.0, 2.3, 3.9], "RPBE": [0.4, 2.7, 4.2], "range": [1.5, 1.2, 1.0], "range_without_RPBE": [1.5, 1.2, 1.0]}}}, "in_rev-vdW-DF2": {"apart": {"CH2CH*": "C to 3 Mo; C to 2 Mo; H to 1 Mo", "O*": "O to 3 Mo", "C2H2*": "C to 3 Mo (×2)", "OH*": "O to 3 Mo"}, "along_the_path": {"before": {"eV_against_the_top_on_the_structures_mesh": -1.14, "parting_C3–H4_Å": 1.15, "forming_H4–O6_Å": 3.13, "bonded": "C to 3 Mo; C to 2 Mo; H to 1 Mo; O to 3 Mo"}, "top": {"eV_against_the_top_on_the_structures_mesh": 0.0, "parting_C3–H4_Å": 1.61, "forming_H4–O6_Å": 1.39, "bonded": "C to 3 Mo (×2); H to 1 Mo; O to 3 Mo"}, "after": {"eV_against_the_top_on_the_structures_mesh": -1.31, "parting_C3–H4_Å": 3.38, "forming_H4–O6_Å": 0.97, "bonded": "C to 3 Mo (×2); O to 3 Mo"}}, "at_the_top": {"bonds_to_the_slab_Å": {"C1–Mo(s)": [2.17, 2.23, 2.32], "C3–Mo(s)": [2.2, 2.27, 2.4], "H4–Mo(s)": [1.85], "O6–Mo(s)": [2.06, 2.14, 2.24]}, "own_bonds_Å": {"C1–H2": 1.1, "C1–C3": 1.47, "C3–H5": 1.1}, "bader_charge_e": -1.95, "bader_charges_e": {"C1": -0.64, "H2": 0.06, "C3": -0.63, "H4": 0.26, "H5": 0.07, "O6": -1.06}, "work_function_eV": {"clean": 4.84, "with_it": 4.56}, "d_band_centre_of_the_bonded_atoms_when_clean_eV": -0.21, "largest_move_of_a_slab_atom_Å": 0.14, "wavenumbers_cm-1": "1485i 228 264 303 305 323 449 463 491 678 728 813 909 1026 1102 1532 2942 2955", "structure_Å": "C1 0.00 0.00 1.59; H2 -0.43 0.31 2.55; C3 1.33 -0.63 1.64; H4 2.37 0.60 1.70; H5 1.69 -0.96 2.62; O6 3.16 1.70 1.39; Mo(s) 1.50 0.93 0.09; Mo(s) -0.21 -1.65 0.10; Mo(s) -1.21 0.93 0.05; Mo(s) 2.51 -1.73 0.04; Mo(s) 3.31 3.38 0.09; Mo(s) 4.40 0.81 0.01"}}, "run_times": ["a search for a fragment's poses with the learned potential PET-MAD (69 atoms): 136 s on 16 vCPUs (AMD EPYC).", "a search for a step's saddles with the learned potential PET-MAD (70 atoms): 741 s on 16 vCPUs (AMD EPYC).", "rev-vdW-DF2 search for a saddle and its ends in our DFT code, with the learned potential PET-MAD choosing the steps, 2 runs (70 atoms): 419 to 2,465 s each on 16 vCPUs (AMD EPYC).", "rev-vdW-DF2 relaxation of a slab in our DFT code (64 atoms): 29 s on 16 vCPUs (AMD EPYC).", "rev-vdW-DF2 single point on a slab in our DFT code, with a search for lower electronic states, 3 runs (64 to 70 atoms): 19 to 246 s each on 16 vCPUs (AMD EPYC).", "r²SCAN+rVV10 single point on a slab in our DFT code, with a search for lower electronic states, 2 runs (64 to 70 atoms): 123 to 178 s each on 16 vCPUs (AMD EPYC).", "optB88-vdW single point on a slab in our DFT code, with a search for lower electronic states, 2 runs (64 to 70 atoms): 37 to 47 s each on 16 vCPUs (AMD EPYC).", "RPBE single point on a slab in our DFT code, with a search for lower electronic states, 2 runs (64 to 70 atoms): 32 to 35 s each on 16 vCPUs (AMD EPYC).", "searches for saddles and their ends with a learned potential, and not DFT (70 atoms): 26 s on one shared H100.", "rev-vdW-DF2 force constants of an adsorbate by finite differences in our DFT code (70 atoms): 636 s on 16 vCPUs (AMD EPYC)."]}